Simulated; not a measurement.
{"formula": "C18H22Cl4N10O3Re2", "space_group": "C2/m", "property": "electric field gradients and quadrupole couplings", "method": {"name": "r²SCAN+rVV10", "program": "dft", "known_error": "In our tests on 74 crystals, 83 quadrupole couplings of various elements lay typically 10% from the measured ones, and within 25% four times in five, though small ones can be far off."}, "notes": ["The gradients are for atoms at rest. Vzz is the tensor's principal value of largest size. A coupling is the size of eQVzz/h, for the isotope's tabulated quadrupole moment Q (Stone, IAEA, INDC(NDS)-0833, 2021). A site's number counts its element's sites in the structure's order. The gradients are calculated with harder PAW data than usual, which can change the gradients at elements other than Re by about a tenth.", "Spin–orbit coupling is left out, which can move the gradients at and beside Re. In our tests it moved some heavy elements' by next to nothing, and Bi's in Bi₂Se₃ by over half.", "Our tests had no ²H, and no ¹⁴N in a molecule. Where water or a CH₃, NH₃ or NH₄ group turns, a measured coupling is an average, and can be far smaller."], "caution": "Some of these results are doubtful; see the notes after them.", "structure": {"cell": {"a": 14.939, "b": 10.677, "c": 8.489, "beta": 95.77}, "sites": [["Re", "4i", 0.1257, 0, 0.9696], ["C", "4i", 0.0955, 0, 0.356], ["C", "4i", 0.3861, 0, 0.3225], ["C", "4i", 0.4578, 0, 0.2203], ["C", "8j", 0.156, 0.2164, 0.3876], ["C", "8j", 0.1632, 0.257, 0.1345], ["C", "8j", 0.1754, 0.3104, 0.2844], ["O", "2a", 0, 0, 0], ["O", "4i", 0.2388, 0, 0.9588], ["N", "4i", 0.3295, 0, 0.4058], ["N", "8j", 0.1355, 0.1131, 0.3014], ["N", "8j", 0.1376, 0.1374, 0.1446], ["H", "4i", 0.0239, 0, 0.3162], ["H", "4i", 0.1056, 0, 0.4851], ["H", "4i", 0.4773, 0, 0.7079], ["H", "8j", 0.0467, 0.4159, 0.8531], ["H", "8j", 0.1548, 0.2152, 0.5144], ["H", "8j", 0.1726, 0.2965, 0.0205], ["H", "8j", 0.1976, 0.4035, 0.3156], ["Cl", "8j", 0.093, 0.1601, 0.7719]], "relaxed_in": "r²SCAN+rVV10", "starting_structure": "a measured one from the Crystallography Open Database"}, "values": {"sites": {"Re": {"Vzz_1e21_V_per_m2": -17.7, "asymmetry": 0.0, "Vzz_axis": "towards a neighbouring O", "isotope": "187Re", "quadrupole_coupling_size_MHz": 829, "highest_NQR_line_MHz": 249}, "C1": {"Vzz_1e21_V_per_m2": -4.3, "asymmetry": 0.78}, "C2": {"Vzz_1e21_V_per_m2": -5.56, "asymmetry": 0.0}, "C3": {"Vzz_1e21_V_per_m2": 2.1, "asymmetry": 0.09}, "C4": {"Vzz_1e21_V_per_m2": -3.55, "asymmetry": 0.47}, "C5": {"Vzz_1e21_V_per_m2": -3.15, "asymmetry": 0.85}, "C6": {"Vzz_1e21_V_per_m2": 2.34, "asymmetry": 0.41}, "O1": {"Vzz_1e21_V_per_m2": 1.8, "asymmetry": 0.46, "isotope": "17O", "quadrupole_coupling_size_MHz": 1.11, "highest_NQR_line_MHz": 0.322}, "O2": {"Vzz_1e21_V_per_m2": -8.17, "asymmetry": 0.01, "isotope": "17O", "quadrupole_coupling_size_MHz": 5.06, "highest_NQR_line_MHz": 1.52}, "N1": {"Vzz_1e21_V_per_m2": -7.95, "asymmetry": 0.01, "isotope": "14N", "quadrupole_coupling_size_MHz": 3.93, "highest_NQR_line_MHz": 2.95}, "N2": {"Vzz_1e21_V_per_m2": -7.48, "asymmetry": 0.63, "isotope": "14N", "quadrupole_coupling_size_MHz": 3.7, "highest_NQR_line_MHz": 3.35}, "N3": {"Vzz_1e21_V_per_m2": 7.62, "asymmetry": 0.09, "isotope": "14N", "quadrupole_coupling_size_MHz": 3.77, "highest_NQR_line_MHz": 2.91}, "H1": {"Vzz_1e21_V_per_m2": 2.42, "asymmetry": 0.03, "isotope": "2H", "quadrupole_coupling_size_MHz": 0.168, "highest_NQR_line_MHz": 0.127}, "H2": {"Vzz_1e21_V_per_m2": 2.47, "asymmetry": 0.09, "isotope": "2H", "quadrupole_coupling_size_MHz": 0.17, "highest_NQR_line_MHz": 0.132}, "H3": {"Vzz_1e21_V_per_m2": 2.66, "asymmetry": 0.05, "isotope": "2H", "quadrupole_coupling_size_MHz": 0.184, "highest_NQR_line_MHz": 0.14}, "H4": {"Vzz_1e21_V_per_m2": 2.65, "asymmetry": 0.04, "isotope": "2H", "quadrupole_coupling_size_MHz": 0.183, "highest_NQR_line_MHz": 0.14}, "H5": {"Vzz_1e21_V_per_m2": 2.69, "asymmetry": 0.08, "isotope": "2H", "quadrupole_coupling_size_MHz": 0.186, "highest_NQR_line_MHz": 0.143}, "H6": {"Vzz_1e21_V_per_m2": 2.81, "asymmetry": 0.05, "isotope": "2H", "quadrupole_coupling_size_MHz": 0.194, "highest_NQR_line_MHz": 0.148}, "H7": {"Vzz_1e21_V_per_m2": 2.99, "asymmetry": 0.04, "isotope": "2H", "quadrupole_coupling_size_MHz": 0.207, "highest_NQR_line_MHz": 0.157}, "Cl": {"Vzz_1e21_V_per_m2": 15.3, "asymmetry": 0.18, "isotope": "35Cl", "quadrupole_coupling_size_MHz": 30.1, "highest_NQR_line_MHz": 15.1}}}, "ground_state": {"method": "r²SCAN+rVV10", "program": "dft", "energy_above_hull_meV_per_atom": 286, "magnetic_order": "none"}, "notes_on_the_results": {"notes": ["By Löwdin's projections, Re's d orbitals hold 5.09 electrons, and dxy + dx²−y² − (dxz + dyz)/2 − dz² is +1.06, with z along the axis of Vzz. These counts move charge from anions to cations, so they compare only between sites with like neighbours, and to about 0.03 electron. A positive imbalance makes Vzz more positive, but uneven p orbitals, which aren't counted, often outweigh it.", "Where the asymmetry is near 1, Vzz's sign and axis say little.", "The remaining notes are on the crystal's structure and ground state.", "In our tests on crystals of molecules, so narrow a gap in r²SCAN+rVV10 was typically 25 to 40% narrower than HSE06's."]}, "run_times": {"this_property": ["r²SCAN+rVV10 single point with electric field gradients (59 atoms, 72 k-points, 800 eV cutoff): 45 s on 16 vCPUs (AMD EPYC).", "r²SCAN+rVV10 single point (59 atoms, 72 k-points): 34 s on 16 vCPUs (AMD EPYC).", "Together these used 21 vCPU-minutes."]}}